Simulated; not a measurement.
{"formula": "RuCuAl2", "space_group": "Cmme", "property": "relaxed structure and formation energy", "method": {"name": "r²SCAN", "program": "dft", "known_error": "On alloys and other crystals with few anions or none in our tests, it missed measured formation enthalpies by 0.05 eV per atom and volumes by 1.5% on average. Its competing phases and elements may have used any of our builds. Put on one zero, their energies agreed within 0.13 meV per atom in nine of ten, but about one magnetic run in fifty ended in another state."}, "notes": ["A learned potential took the relaxation's first steps, and DFT finished it. No distortion of lower symmetry was looked for, except any that an order of spins or orbitals brings, so the crystal may be unstable against one.", "The hull is built from a list of measured and predicted phases of these elements, in the same method. Most of those were relaxed by a learned potential and then loosely by DFT, which in a few left the potential's cell as it was.", "In our tests the cohesive energies of 22 transition metals missed by 0.4 eV per atom on average, and a compound carries its elements' errors in proportion.", "The states at the Fermi level are averaged over about 0.1 eV.", "A label such as Al1 counts that element's sites, in the structure's order.", "The formation energy is relative to hcp Ru, fcc Cu and fcc Al.", "Our list of phases has no other structure of this formula, so none was compared."], "caution": "Some of these results are doubtful; see the notes after them.", "structure": {"cell": {"a": 5.07, "b": 8.133, "c": 5.116}, "sites": [["Ru", "4g", 0, 0.25, 0.3137], ["Cu", "4a", 0.25, 0, 0], ["Al", "4b", 0.25, 0, 0.5], ["Al", "4g", 0, 0.25, 0.8164]], "relaxed_in": "r²SCAN", "before_relaxation": {"source": "a calculated one, made by putting other elements into a structure from the Materials Project or the Crystallography Open Database and relaxing it with the learned potential PET-OMat", "space_group": "Cmme", "cell": {"a": 5.117, "b": 8.176, "c": 5.158}, "sites": [["Ru", "4g", 0, 0.25, 0.3162], ["Cu", "4a", 0.25, 0, 0], ["Al", "4b", 0.25, 0, 0.5], ["Al", "4g", 0, 0.25, 0.8192]]}}, "values": {"formation_energy_eV_per_atom": -0.534, "energy_above_hull_meV_per_atom": 54, "cohesive_energy_eV_per_atom": 4.88, "band_gap_eV": 0.0, "states_at_fermi_level_per_eV_per_atom": 0.5, "unenhanced_sommerfeld_coefficient_mJ_per_K2_per_mol_of_atoms": 1.18, "density_g_per_cm3": 6.88, "volume_Å3_per_atom": 13.18, "magnetic_order": "none", "dimensions_of_bonding": 3, "is_polar": false, "nearest_neighbours_Å": {"Al–Al": 2.54, "Cu–Cu": 2.54, "Ru–Al": 2.54}, "neighbours": {"Ru": "8 Al at 2.54 to 2.62 Å, 4 Cu at 2.88 Å and 2 Ru at 3.17 Å", "Cu": "2 Cu at 2.54 Å, 6 Al (2 at 2.56 and 4 at 2.57 Å) and 4 Ru at 2.88 Å [distorted cuboctahedron]", "Al1": "6 Al (2 at 2.54 and 4 at 2.89 Å), 2 Cu at 2.56 Å and 4 Ru at 2.58 Å [distorted cuboctahedron]", "Al2": "4 Ru (1 at 2.54, 1 at 2.57 and 2 at 2.62 Å), 4 Cu at 2.57 Å and 4 Al at 2.89 Å"}, "lowest_mixture_of_other_formulas": [{"formula": "RuAl2", "space_group": "Fddd", "share_of_atoms": 0.404, "formation_energy_eV_per_atom": -0.769, "structure_is_from": "the Materials Project"}, {"formula": "Ru2CuAl3", "space_group": "Cmmm", "share_of_atoms": 0.346, "formation_energy_eV_per_atom": -0.665, "structure_is_from": "Alexandria"}, {"formula": "Cu10Al3", "space_group": "P6_3/m", "share_of_atoms": 0.25, "formation_energy_eV_per_atom": -0.188, "structure_is_by_analogy": true}], "energy_above_that_mixture_meV_per_atom": 54}, "notes_on_the_results": {"notes": ["In a separate calculation of its elastic constants at 0 K, a strain lowered the structure's energy, so it came out mechanically unstable. These values are for it undistorted.", "No lower state came from starting with parallel or opposed spins."]}, "run_times": {"relaxation_and_ground_state": ["The learned potential PET-MAD, first guess at the structure, which DFT may not use (8 atoms): 10 s on 4 vCPUs (AMD EPYC).", "r²SCAN single point, 8 runs (8 atoms): from 6 s (300 k-points, light settings) to 20 s (300 k-points, spin-polarised, light settings) on 4 vCPUs (AMD EPYC), summing to 97 s.", "r²SCAN single point, 4 runs (16 atoms, spin-polarised, light settings): from 11 s (150 k-points) to 11 s (180 k-points) on 16 vCPUs (AMD EPYC), summing to 44 s.", "r²SCAN relaxation (8 atoms, 384 k-points, 6 steps): 12 s on 16 vCPUs (AMD EPYC).", "r²SCAN single point with band energies (8 atoms, 448 k-points, bands at 332 k-points): 9 s on 16 vCPUs (AMD EPYC).", "Together these used 24 vCPU-minutes."]}}